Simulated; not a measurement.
{"formula": "Hf2TiCu4Si4", "space_group": "Immm", "property": "electric field gradients and quadrupole couplings", "method": {"name": "r²SCAN", "program": "dft", "known_error": "In our tests on 74 crystals, 83 quadrupole couplings of various elements lay typically 10% from the measured ones, and within 25% four times in five, though small ones can be far off."}, "notes": ["The gradients are for atoms at rest. Vzz is the tensor's principal value of largest size. A coupling is the size of eQVzz/h, for the isotope's tabulated quadrupole moment Q (Stone, IAEA, INDC(NDS)-0833, 2021). A site's number counts its element's sites in the structure's order.", "Spin–orbit coupling is left out, which can move the gradients at and beside Hf. In our tests it moved some heavy elements' by next to nothing, and Bi's in Bi₂Se₃ by over half."], "caution": "Some of these results are doubtful; see the notes after them.", "structure": {"cell": {"a": 3.892, "b": 6.258, "c": 12.853}, "sites": [["Hf", "4i", 0, 0, 0.3763], ["Ti", "2b", 0, 0.5, 0.5], ["Cu", "8l", 0, 0.1947, 0.1714], ["Si", "4g", 0, 0.3022, 0], ["Si", "4j", 0.5, 0, 0.2118]], "relaxed_in": "r²SCAN", "starting_structure": "a calculated one from the Open Quantum Materials Database"}, "values": {"sites": {"Hf": {"Vzz_1e21_V_per_m2": 6.88, "asymmetry": 0.68, "isotope": "177Hf", "quadrupole_coupling_size_MHz": 561, "highest_NQR_line_MHz": 114}, "Ti": {"Vzz_1e21_V_per_m2": -1.56, "asymmetry": 0.97, "isotope": "49Ti", "quadrupole_coupling_size_MHz": 9.34, "highest_NQR_line_MHz": 1.8}, "Cu": {"Vzz_1e21_V_per_m2": -2.34, "asymmetry": 0.37, "Vzz_axis": "at 58° to its shortest bond (to Si)", "isotope": "63Cu", "quadrupole_coupling_size_MHz": 12.5, "highest_NQR_line_MHz": 6.36}, "Si1": {"Vzz_1e21_V_per_m2": 2.09, "asymmetry": 0.25}, "Si2": {"Vzz_1e21_V_per_m2": 2.59, "asymmetry": 0.25}}}, "ground_state": {"method": "r²SCAN", "program": "dft", "energy_above_hull_meV_per_atom": 23, "magnetic_order": "none"}, "notes_on_the_results": {"notes": ["By Löwdin's projections, Cu's d orbitals hold 9.67 electrons, and dxy + dx²−y² − (dxz + dyz)/2 − dz² is +0.02, with z along the axis of Vzz. These counts move charge from anions to cations, so they compare only between sites with like neighbours, and to about 0.03 electron. A positive imbalance makes Vzz more positive, but uneven p orbitals, which aren't counted, often outweigh it.", "At Hf, Ti, Si1 and Si2, a coarser mesh of k-points may change the gradient by up to a quarter, or by 0.04 × 10²¹ V/m² where it is small.", "Where the asymmetry is near 1, Vzz's sign and axis say little."]}, "run_times": {"this_property": ["r²SCAN single point with electric field gradients, 2 runs (11 atoms): 11 s (648 k-points) and 18 s (1,280 k-points) on 16 vCPUs (AMD EPYC).", "r²SCAN single point (11 atoms, 648 k-points): 17 s on 16 vCPUs (AMD EPYC).", "Together these used 12 vCPU-minutes."]}}